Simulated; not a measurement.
{"conductor": "NiSi (MnP type)", "space_group": "Pnma", "boundary": "(101) twin boundary", "disorientation_deg": 85, "guest": "O as an interstitial", "series": ["The resistance that guests add to the (101) twin boundary of NiSi (MnP type)", "The resistance that O adds to conductors' grain boundaries"], "method": "Landauer transmission at zero bias between two semi-infinite perfect crystals, from plane-wave PAW DFT in our DFT code, in r²SCAN, PBEsol and LAK (the meta-GGA of Lebeda, Aschebrock and Kümmel), all on one structure. The junction's potential comes from a slab of 425 atoms, with about 15 Å or more of each crystal, k-points that span 38 Å or more, a Gaussian smearing of 0.1 eV and no search for lower electronic states. Each crystal's potential comes from a bulk run of its own. The plane waves fade out smoothly around 540 eV in r²SCAN, 510 eV in PBEsol and 570 eV in LAK. The conductance per area, G, is averaged over the electrons' energies at 300 K, with the atoms at rest, and is summed over 294 inequivalent k-points in r²SCAN, which the program refined. With G₁ and G₂ the perfect crystals' ballistic conductances, the specific resistance is 1/G − (1/G₁ + 1/G₂)/2, a formula that takes the arriving electrons' directions to be randomised. 1 fΩ m² is 10⁻¹⁵ Ω m². Those sizes and methods are of the cell with 0.99 guests per nm². The clean boundary has the same cutoffs, in its own repeat.", "structure_found_by": "The clean boundary is flat, ordered and at 0 K. 978 trials on interatomic potentials, ranked by the learned potential PET-MAD, proposed its forms, at the crystal's own composition. r²SCAN relaxed the best in a periodic bicrystal, whose boundaries are about 13 Å apart, and this is the lowest that ended soundly, or the simplest that ties with it. It was then set between two perfect crystals at r²SCAN's lattice, which were held at the offset of that bicrystal's grains, and r²SCAN relaxed the 20 Å between them again, in a slab with about 7 Å or more of each. At 0.99 guests per nm², a learned potential proposed the guest's sites, r²SCAN relaxed 9 of them, and the lowest sound one was taken. Every cell was relaxed as a bicrystal with guests at one of its two boundaries, whose grains could part and slide, and then between perfect crystals as the clean one was. The guests are an ordered array, and not a random one. The dilute guest had no moment over 0.1 μB, so no cell has spin.", "tests": "On 15 ordered grain boundaries in 11 conductors, 25 Å of each crystal in the slab changed the resistance by at most 0.5%. Relaxing a region about 10 Å thicker around each of those boundaries changed its resistance by at most 2%. As a second code, SIESTA with TBtrans repeated 200 of our smaller ordered boundaries in PBEsol, on the same structures and by the same formula. Of those, 95 had a guest, and 183 were drawn at random. It gave no result on 2 more. Our DFT code's whole resistance differed from SIESTA's by a median 1.3%, and by at most 20%. In seven null tests, in which the guest was the host's own atom in a shaken supercell, the resistance came within 1.5% of the clean boundary's, and our margin for a real change is twice that. Without the refined run, what the guests add in the main method moved by a median 0.2% of the clean boundary's resistance, and by at most 3%, in 51 cells of 19 cases. A null test at copper's coherent twin was then 3.6% off, so without that run the margin is 7% at a boundary that reflects under a tenth.", "lab_check": "We found no usable measurement of what a known amount of an impurity adds to a boundary's resistance. On elemental metals' clean boundaries this method missed its lab check, as in earlier studies, since real polycrystals resisted up to several times as much.", "doubts": ["Some of these results are doubtful; see the notes after them."], "the_dilute_site": {"about": "In r²SCAN, PBEsol and RPBE, on r²SCAN's structures, scaled to each method's lattice, at a fixed length and at 0 K. A negative energy favours the boundary over the guest's lowest such site in the bulk. In 20 tests, twice the area moved such an energy by about 0.04 eV on average (3 to 6% of the mean size), and by 0.2 eV at most. The lab check above isn't of these energies.", "sort": "an added atom", "distance_from_the_boundary's_plane_A": 1.28, "segregation_energy_eV": {"r²SCAN": -1.94, "PBEsol": -1.75, "RPBE": -1.71}}, "by_coverage": [{"guests_per_nm2": 0.99, "guests'_spacing_along_their_rows_and_between_those_A": [10.1, 10.0], "doubts": ["Some of these results are doubtful; see the notes after them."], "results": {"r²SCAN": {"specific_resistance_fOhm_m2": 2.3, "conductance_per_fOhm_m2": 0.256, "perfect_crystal's_ballistic_conductance_per_fOhm_m2": 0.624, "percent_of_channels_reflected": 58.9, "program's_estimate_of_the_k_sum's_error_in_the_conductance_percent": 0.8}, "PBEsol": {"specific_resistance_fOhm_m2": 2.2, "conductance_per_fOhm_m2": 0.2647, "perfect_crystal's_ballistic_conductance_per_fOhm_m2": 0.632, "percent_of_channels_reflected": 58.1, "program's_estimate_of_the_k_sum's_error_in_the_conductance_percent": 0.8}, "LAK": {"specific_resistance_fOhm_m2": 2.42, "conductance_per_fOhm_m2": 0.2474, "perfect_crystal's_ballistic_conductance_per_fOhm_m2": 0.618, "percent_of_channels_reflected": 60.0, "program's_estimate_of_the_k_sum's_error_in_the_conductance_percent": 0.7}}, "clean_boundary's_specific_resistance_fOhm_m2": {"r²SCAN": 1.68, "PBEsol": 1.61, "LAK": 1.75}, "added_resistance_fOhm_m2": {"r²SCAN": 0.63, "PBEsol": 0.59, "LAK": 0.67}, "added_as_percent_of_the_clean": {"r²SCAN": 37, "PBEsol": 37, "LAK": 38}, "agreement": "All 3 methods with a value have it raise the resistance, by 37% to 38%.", "in_r²SCAN": {"guest's_neighbours_within_1.25_times_its_shortest_bonds_A": {"Si": [1.8, 1.8, 1.8]}, "widening_over_the_clean_boundary_A": 0.09, "grains'_slide_from_the_start_A": 0.06, "largest_change_in_a_distance_under_3.5_A_from_the_start_A": 0.02, "guest's_Bader_charge_e": -1.77}, "notes_on_the_results": {"doubts": ["In r²SCAN and PBEsol and LAK this cell or the clean one lacks the second, refined self-consistent run, so their difference is less sure."]}}], "the_boundary": {"about": "In r²SCAN, for the clean boundary in the periodic bicrystal. A bond joins unlike atoms within 2.94 Å. An atom is disturbed if its neighbours lie, as a root mean square, over a tenth of the shortest bond from their places in either grain.", "lattice_constants_A": [5.111, 3.345, 5.569], "energy_J_m2": 0.573, "excess_volume_A3_per_A2": 0.15, "repeat's_area_A2": 50.6, "the_boundary's_plane_is": "a glide plane", "disturbed_atoms_per_nm2": 39.6, "net_bonds_missing_per_nm2": 7.9, "shortest_distances_A": {"bicrystal": {"Ni–Ni": 2.54, "Ni–Si": 2.23, "Si–Si": 2.62}, "bulk": {"Ni–Ni": 2.64, "Ni–Si": 2.26, "Si–Si": 2.65}}}, "structure_at_0.99_guests_per_nm2": {"guest's_place_among_the_atoms_between_counted_from_0": 76, "repeat_in_the_plane_A": [[6.6893, 7.5588, 0.0], [-6.6893, 7.5588, 0.0]], "lower_crystal": {"fills_the_heights_below_A": 3.571, "vectors_A": [[3.3447, 0.0, 0.0], [0.0, 7.5588, 0.0], [0.0, -3.4559, 3.7655]], "atoms_A": [["Ni", 5.85, 11.93, 5.521], ["Ni", 7.522, 8.204, 5.463], ["Ni", 7.522, 6.977, 7.806], ["Ni", 5.85, 10.703, 7.863], ["Si", 5.85, 8.854, 3.885], ["Si", 7.522, 10.414, 6.304], ["Si", 7.522, 10.053, 9.441], ["Si", 5.85, 8.494, 7.022]]}, "atoms_between_A": [["Si", -0.838, 1.289, 3.892], ["Si", -0.844, 8.858, 3.883], ["Si", -4.179, 8.858, 3.883], ["Si", 2.505, 8.848, 3.892], ["Ni", 0.832, 2.871, 4.04], ["Ni", 0.834, 10.43, 4.04], ["Ni", -2.512, 10.433, 4.051], ["Ni", -2.512, 2.868, 4.045], ["Ni", -0.842, 6.605, 4.095], ["Ni", 5.853, 6.597, 4.104], ["Ni", 2.503, 6.597, 4.104], ["Ni", -4.181, 6.605, 4.095], ["Ni", -5.837, 8.203, 5.476], ["Ni", 0.814, 8.203, 5.476], ["Ni", -2.512, 8.217, 5.474], ["Ni", 4.178, 8.188, 5.477], ["Ni", -0.852, 4.363, 5.511], ["Ni", -0.832, 11.936, 5.522], ["Ni", 2.498, 4.377, 5.522], ["Ni", 2.518, 11.922, 5.511], ["Si", 0.819, 5.948, 5.676], ["Si", 0.847, 13.507, 5.676], ["Si", 4.178, 5.937, 5.681], ["Si", -2.512, 5.956, 5.665], ["Si", 0.806, 2.853, 6.295], ["Si", 0.86, 10.412, 6.295], ["Si", -2.512, 10.436, 6.326], ["Si", -2.512, 2.837, 6.307], ["Si", 5.863, 8.469, 7.035], ["Si", 2.493, 8.469, 7.035], ["Si", -0.852, 8.51, 7.056], ["Si", -4.171, 8.51, 7.056], ["Si", -0.862, 5.372, 7.627], ["Si", -4.162, 5.372, 7.627], ["Si", -0.824, 12.978, 7.658], ["Si", 2.49, 5.42, 7.658], ["Ni", -2.512, 6.979, 7.794], ["Ni", 4.178, 6.962, 7.807], ["Ni", 0.789, 6.976, 7.821], ["Ni", -5.813, 6.976, 7.821], ["Ni", -0.78, 10.727, 7.857], ["Ni", 2.446, 3.168, 7.857], ["Ni", -0.851, 3.108, 7.882], ["Ni", 2.517, 10.667, 7.882], ["Ni", 0.785, 4.748, 9.173], ["Ni", 0.881, 12.307, 9.173], ["Ni", -2.512, 4.696, 9.198], ["Si", -2.512, 10.11, 9.223], ["Ni", 4.178, 4.775, 9.257], ["Ni", 2.478, 8.455, 9.294], ["Ni", 5.877, 8.455, 9.294], ["Ni", -0.905, 8.519, 9.355], ["Ni", -4.118, 8.519, 9.355], ["Si", 0.822, 10.018, 9.453], ["Si", 0.844, 2.459, 9.453], ["Si", 4.178, 9.988, 9.496], ["Si", -2.512, 6.877, 10.024], ["Si", 4.178, 7.039, 10.052], ["Si", 0.749, 6.965, 10.109], ["Si", -5.773, 6.965, 10.109], ["Si", 2.344, 5.013, 10.779], ["Si", -0.678, 12.572, 10.779], ["Si", -4.188, 4.994, 10.78], ["Si", -0.835, 4.994, 10.78], ["Ni", 0.799, 11.017, 11.442], ["Ni", 0.867, 3.458, 11.442], ["Ni", -2.512, 3.531, 11.506], ["Si", -0.823, 1.959, 11.516], ["Si", 2.489, 9.518, 11.516], ["Ni", 2.448, 7.263, 11.601], ["Ni", 5.907, 7.263, 11.601], ["Si", -0.895, 9.434, 11.636], ["Si", -4.128, 9.434, 11.636], ["Ni", -4.013, 7.152, 11.659], ["Ni", -1.01, 7.152, 11.66], ["Ni", 4.178, 5.549, 11.817], ["O", -2.512, 10.09, 12.081], ["Ni", 2.287, 12.415, 13.031], ["Ni", -0.621, 4.856, 13.031], ["Si", 0.784, 6.814, 13.092], ["Si", -5.807, 6.814, 13.093], ["Ni", -0.427, 12.434, 13.102], ["Ni", 2.093, 4.875, 13.102], ["Si", 4.178, 7.349, 13.137], ["Si", -2.512, 6.31, 13.216], ["Si", -2.512, 11.395, 13.322], ["Si", 4.178, 10.318, 13.584], ["Si", 0.779, 10.524, 13.661], ["Si", 0.887, 2.965, 13.661], ["Ni", -0.678, 1.137, 13.73], ["Ni", 2.344, 8.696, 13.73], ["Ni", -0.496, 8.586, 13.735], ["Ni", -4.527, 8.586, 13.735], ["Ni", -1.03, 10.932, 15.067], ["Ni", 2.696, 3.373, 15.067], ["Ni", -0.893, 3.355, 15.113], ["Ni", 2.558, 10.914, 15.113], ["Si", -4.194, 5.669, 15.212], ["Si", -0.829, 5.669, 15.212], ["Ni", -2.512, 7.255, 15.239], ["Si", 2.546, 5.673, 15.272], ["Si", -0.88, 13.232, 15.272], ["Ni", 0.865, 7.224, 15.314], ["Ni", -5.889, 7.224, 15.314], ["Ni", 4.178, 7.281, 15.322], ["Si", -4.172, 8.756, 15.931], ["Si", -0.851, 8.756, 15.93], ["Si", 2.481, 8.774, 16.006], ["Si", -0.815, 1.216, 16.006], ["Si", 0.886, 3.12, 16.603], ["Si", 0.78, 10.678, 16.603], ["Si", -2.512, 3.104, 16.687], ["Si", -2.512, 10.626, 16.726], ["Si", -2.512, 6.159, 17.243], ["Si", 0.844, 6.18, 17.282], ["Si", 0.822, 13.739, 17.282], ["Si", 4.178, 6.173, 17.314], ["Ni", -0.816, 4.608, 17.419], ["Ni", 2.482, 12.167, 17.419], ["Ni", -0.84, 12.164, 17.452], ["Ni", 2.506, 4.606, 17.452], ["Ni", -2.512, 8.427, 17.542], ["Ni", -5.827, 8.476, 17.543], ["Ni", 0.803, 8.476, 17.543], ["Ni", 4.178, 8.456, 17.552], ["Ni", -4.18, 6.818, 18.857], ["Ni", -0.843, 6.818, 18.857], ["Ni", 2.495, 6.834, 18.876], ["Ni", 5.86, 6.834, 18.876], ["Ni", 0.848, 3.108, 18.917], ["Ni", 0.818, 10.667, 18.917], ["Ni", -2.512, 3.104, 18.933], ["Ni", -2.512, 10.664, 18.955], ["Si", 2.492, 9.093, 19.089], ["Si", -4.176, 9.078, 19.102], ["Si", -0.826, 1.534, 19.089], ["Si", -0.848, 9.078, 19.102], ["Si", 2.502, 12.173, 19.685], ["Si", -0.836, 4.614, 19.685], ["Si", 2.504, 4.624, 19.711], ["Si", -0.838, 12.183, 19.711], ["Si", 0.842, 14.104, 20.428], ["Si", 0.824, 6.545, 20.428], ["Si", 4.178, 6.55, 20.428], ["Si", -2.512, 6.537, 20.42], ["Si", 0.837, 2.081, 21.058], ["Si", 0.828, 9.639, 21.058], ["Si", 4.178, 9.634, 21.061], ["Si", -2.512, 9.638, 21.073], ["Ni", 5.853, 8.061, 21.217], ["Ni", -0.843, 8.053, 21.219], ["Ni", 2.502, 8.061, 21.217], ["Ni", -4.18, 8.053, 21.219], ["Ni", 0.837, 11.892, 21.266], ["Ni", 0.829, 4.333, 21.266], ["Ni", -2.512, 11.896, 21.275], ["Ni", -2.512, 4.33, 21.26], ["Ni", -0.839, 2.729, 22.636], ["Ni", -0.839, 10.291, 22.64], ["Ni", 2.504, 10.287, 22.636], ["Ni", -4.184, 10.291, 22.64], ["Ni", 0.836, 14.118, 22.693], ["Ni", 0.83, 6.559, 22.693], ["Ni", 4.177, 6.561, 22.693], ["Ni", -2.512, 6.557, 22.688], ["Si", -0.837, 12.544, 22.852], ["Si", -0.842, 4.98, 22.85], ["Si", 2.503, 4.985, 22.852], ["Si", -4.181, 4.98, 22.85]], "upper_crystal": {"fills_the_heights_above_A": 23.166, "vectors_A": [[-3.3447, 0.0, 0.0], [0.0, -7.5588, 0.0], [0.0, 3.4559, 3.7655]], "atoms_A": [["Ni", 7.522, 3.107, 18.931], ["Ni", 5.85, 6.833, 18.873], ["Ni", 5.85, 8.06, 21.216], ["Ni", 7.522, 4.333, 21.274], ["Si", 7.522, 6.182, 17.295], ["Si", 5.85, 4.623, 19.714], ["Si", 5.85, 4.984, 22.852], ["Si", 7.522, 6.543, 20.433]]}}, "notes_on_the_results": {"doubts": ["Few or none of the search's random starts led straight to this form, so a lower one may well exist."]}, "run_times": ["r²SCAN relaxation between two leads, in our DFT code (148 atoms): 13 s on one H200.", "r²SCAN relaxation of a bicrystal and its third vector, in our DFT code (225 atoms): 19 s on one H100.", "r²SCAN relaxation of a bicrystal and its third vector, in our DFT code (224 atoms): 98 s on 32 vCPUs (Intel Xeon).", "r²SCAN relaxation between two leads, in our DFT code (297 atoms): 36 s on one H100.", "r²SCAN transmission in our DFT code (425 atoms): 1,017 s on one H100.", "PBEsol transmission in our DFT code (425 atoms): 1,204 s on one H100.", "LAK transmission in our DFT code (425 atoms): 1,638 s on one H100.", "r²SCAN transmission in our DFT code (212 atoms): 4,842 s on 32 vCPUs (AMD EPYC 9755).", "PBEsol transmission in our DFT code (212 atoms): 6,451 s on 32 vCPUs (AMD EPYC 9755).", "LAK transmission in our DFT code (212 atoms): 4,368 s on 32 vCPUs (AMD EPYC 9755)."]}